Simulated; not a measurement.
{"title": "The residual resistivity of Cu (fcc) with Mo on sites of Cu, 2.9 for each 100 of all its sites", "composition, at.%": {"Cu": 97.1, "Mo": 2.9}, "the perfect crystal": "Cu (fcc), Fm-3m (225)", "series": ["The residual resistivity of Cu (fcc) with Mo on sites of Cu", "The residual resistivity of Cu (fcc) with defects, about 3 for each 100 of all the crystal's sites", "The residual resistivity of metals with Mo on sites of the host, about 3 for each 100 of all the crystal's sites"], "method": "The Kubo–Greenwood formula, summed by our own script on the levels and velocities of plane-wave PAW DFT in VASP 6.6.1, in PBEsol, r²SCAN and LDA, all on structures that PBEsol relaxed at 400 eV on 2×2×2 k-points. Each method has one self-consistent run on each cell, on 8 other inequivalent k-points, at 400 eV, with a Gaussian smearing of 0.1 eV and the PBE PAW datasets Cu and Mo. The moments are collinear and began parallel, but were free to turn over, and no other magnetic order was tried. Each spin's resistivity is fitted alone, and the two are combined in parallel, as if no spin flipped. PBEsol comes first, since r²SCAN tends to overestimate metals' moments. Since weak moments are easily lost, each run's charge first settled without spin, and moments of 1.2 μB on each Mo then had 20 steps of plain mixing, before Pulay's. The atoms' relaxation had no spin. The perfect crystal was run without spin. A periodic cell conducts perfectly by itself, so each one's conductivity, as a mean over directions, was summed with an added scattering rate η of 0.1 to 0.5 eV (a Lorentzian's half width), and fitted to 1/(ρ + aη) + cη. The result is the cells' mean ρ, and the extrapolation is our own. The atoms are at rest, so it leaves out phonons, as well as grain boundaries, surfaces, spin–orbit coupling and localisation beyond the cell.", "structures found by": "Three supercells of different shapes each had 208 Cu sites. In each, 6 random Cu atoms were replaced by Mo. Each cell was shaken and relaxed on the learned potential PET-MAD, and PBEsol then relaxed its atoms and its cell. The disorder is frozen in, and wasn't annealed. We didn't calculate whether the crystal would hold so much, or would hold it in this form, so a real film may instead have other defects, clusters or a second phase.", "our tests": "We compared about 680 of our results with about 3 defects for each 100 sites, in PBEsol, with the dilute limit by another method and program, which they needn't match exactly. In hosts with ample carriers, about 530 defects with no spin gave a median of 0.99 times that limit, with four fifths between 0.78 and 1.22 times, and all between 0.3 and 2.5. Another 70 weak scatterers, whose limit is under 5 µΩ·cm, gave 0.8 to 2.3 times, and 34 that were run with spin 0.2 to 1.9. In semimetals and other hosts with few carriers, 46 gave 0.1 to 3.3 times. That leaves out the cases that we call unresolved and ten whose guests lay in another place, and no larger amount was compared. The functionals share these errors, so their spread is no bound on them.", "lab check": "This method narrowly passed its lab check on crystals. r²SCAN (or PBEsol, for three with moments) was off by a factor of 1.32 on average, where our limit for passing is 1.35, against the measured residual resistivities of 21 crystals with 2 to 26% of vacancies or solutes. It gave 0.6 to 1.3 times the measured value, but 3.5 times for one nitride whose perfect crystal is unstable. It put in the right order all ten pairs that differ only in amount, and whose measured values differ by over 20%. None had interstitials or exchanged atoms, and none was of NiAl, TiN, Ru, Mo, Rh or Ir.", "doubts": ["Its moments began parallel, and its electrons' spins never flip. Unaligned moments or spin–orbit coupling could raise the value. r²SCAN tends to overestimate metals' moments.", "Some of these results are doubtful; see the notes after them."], "results": {"PBEsol": {"the residual resistivity, in µΩ·cm": 40.9, "the same from each cell alone, µΩ·cm": [56.3, 35.7, 30.7], "the same from η of 0.2 to 0.6 eV, µΩ·cm": 43.3, "the same for each spin alone, along the starting moments and against them, as a mean over the cells with spin, µΩ·cm": [82, 82], "the same for the perfect crystal, which should give zero, µΩ·cm": 0.0, "states at the Fermi level, per eV and atom": 0.36, "the perfect crystal's states there": 0.31, "mean and largest size of an atom's moment, μB": [0.0, 0.0], "each cell's net moment and the sum of its atoms' moments' sizes, μB": [[0.0, 0.0], [0.0, 0.0], [0.0, 0.0]]}, "r²SCAN": {"the residual resistivity, in µΩ·cm": 40.4, "the same from each cell alone, µΩ·cm": [55.1, 35.8, 30.2], "the same from η of 0.2 to 0.6 eV, µΩ·cm": 42.9, "the same for each spin alone, along the starting moments and against them, as a mean over the cells with spin, µΩ·cm": [80, 81], "the same for the perfect crystal, which should give zero, µΩ·cm": 0.0, "states at the Fermi level, per eV and atom": 0.34, "the perfect crystal's states there": 0.29, "mean and largest size of an atom's moment, μB": [0.0, 0.4]}, "LDA": {"the residual resistivity, in µΩ·cm": 41.1, "the same from each cell alone, µΩ·cm": [56.9, 35.5, 31.0], "the same from η of 0.2 to 0.6 eV, µΩ·cm": 43.4, "the same for each spin alone, along the starting moments and against them, as a mean over the cells with spin, µΩ·cm": [82, 82], "the same for the perfect crystal, which should give zero, µΩ·cm": 0.0, "states at the Fermi level, per eV and atom": 0.36, "the perfect crystal's states there": 0.31, "mean and largest size of an atom's moment, μB": [0.0, 0.0], "each cell's net moment and the sum of its atoms' moments' sizes, μB": [[0.0, 0.0], [0.0, 0.0], [0.0, 0.0]]}}, "the methods' range, as % of their mean": 2, "the resistivity over the number of defects for each 100 of all the sites, µΩ·cm": {"PBEsol": 14, "r²SCAN": 14, "LDA": 14}, "each element's rough share of the states at the Fermi level within the atoms' spheres, in PBEsol, %": {"Cu": 82, "Mo": 18}, "the relaxed cells, in PBEsol": {"density, g/cm³": 9.35, "the perfect crystal's density, g/cm³": 9.37, "swelling over the perfect crystal with as many sites, % by volume (unsure by 0.5 points or more)": 1.6, "the largest principal strain of any cell against the perfect crystal, at equal volumes, % (unsure by up to 2 points)": 1.0, "rms move of the atoms from their sites, Å": 0.04, "shortest and typical distance from an atom of the first element to the nearest of the second, Å": {"Mo–Mo": [2.27, 3.96], "Mo–Cu": [2.5, 2.55], "Cu–Cu": [2.42, 2.5]}}, "the first cell": {"vectors, Å": [[3.573, -8.953, 8.917], [3.571, -7.167, -10.705], [12.53, 5.386, 0.004]], "atoms, Å": [["Cu", 16.1, -3.55, -8.86], ["Cu", 16.12, -5.38, -7.08], ["Cu", 16.09, -7.17, -5.33], ["Cu", 14.31, -10.74, -3.56], ["Cu", 16.1, -8.94, -3.55], ["Cu", 17.88, -7.14, -3.56], ["Cu", 14.33, -12.48, -1.75], ["Cu", 16.12, -10.71, -1.77], ["Cu", 17.89, -8.92, -1.77], ["Cu", 10.77, -5.34, -8.9], ["Cu", 12.53, -3.53, -8.9], ["Cu", 14.33, -1.76, -8.89], ["Cu", 8.95, -8.96, -7.12], ["Cu", 10.76, -7.17, -7.1], ["Cu", 12.5, -5.37, -7.09], ["Cu", 14.31, -3.56, -7.09], ["Cu", 8.93, -10.75, -5.35], ["Cu", 10.73, -8.97, -5.33], ["Cu", 12.52, -7.17, -5.32], ["Cu", 14.31, -5.37, -5.34], ["Cu", 16.09, -3.58, -5.33], ["Cu", 8.94, -12.53, -3.58], ["Cu", 10.71, -10.73, -3.56], ["Cu", 12.53, -8.96, -3.55], ["Cu", 14.31, -7.16, -3.55], ["Cu", 16.1, -5.36, -3.57], ["Cu", 8.9, -14.27, -1.78], ["Cu", 10.72, -12.53, -1.78], ["Cu", 12.52, -10.74, -1.77], ["Cu", 14.31, -8.95, -1.78], ["Cu", 16.1, -7.15, -1.78], ["Cu", 14.31, -10.71, 0.01], ["Cu", 16.11, -8.94, 0.01], ["Cu", 17.88, -7.13, 0.01], ["Cu", 5.28, -7.09, -8.86], ["Cu", 7.16, -5.33, -8.87], ["Cu", 8.95, -3.56, -8.9], ["Cu", 5.35, -8.97, -7.12], ["Cu", 7.16, -7.15, -7.13], ["Cu", 8.96, -5.36, -7.12], ["Cu", 10.74, -3.57, -7.13], ["Cu", 12.52, -1.78, -7.13], ["Cu", 14.31, 0.02, -7.11], ["Cu", 5.37, -10.76, -5.33], ["Cu", 7.15, -8.96, -5.37], ["Cu", 8.94, -7.17, -5.35], ["Cu", 10.72, -5.37, -5.33], ["Cu", 12.51, -3.58, -5.34], ["Cu", 14.29, -1.79, -5.34], ["Cu", 7.16, -10.75, -3.56], ["Cu", 8.93, -8.95, -3.58], ["Cu", 10.73, -7.17, -3.57], ["Cu", 12.52, -5.37, -3.56], ["Cu", 14.3, -3.58, -3.56], ["Cu", 7.13, -12.5, -1.78], ["Cu", 8.94, -10.75, -1.78], ["Cu", 10.73, -8.96, -1.79], ["Cu", 12.52, -7.16, -1.78], ["Cu", 14.31, -5.37, -1.79], ["Cu", 16.11, -3.57, -1.78], ["Cu", 7.12, -14.28, 0.02], ["Cu", 8.94, -12.52, 0.01], ["Cu", 10.73, -10.74, 0.01], ["Cu", 12.51, -8.94, -0.01], ["Cu", 14.31, -7.15, -0.01], ["Cu", 16.09, -5.35, 0.0], ["Cu", 12.53, -10.74, 1.78], ["Cu", 14.3, -8.93, 1.77], ["Cu", 16.09, -7.13, 1.76], ["Cu", 3.55, -7.15, -7.09], ["Cu", 5.36, -5.35, -7.12], ["Cu", 7.16, -3.57, -7.12], ["Cu", 5.37, -7.17, -5.36], ["Cu", 7.16, -5.37, -5.35], ["Cu", 8.95, -3.58, -5.35], ["Cu", 10.73, -1.79, -5.36], ["Cu", 12.49, 0.01, -5.38], ["Cu", 5.37, -8.97, -3.58], ["Cu", 7.15, -7.17, -3.58], ["Cu", 8.93, -5.39, -3.57], ["Cu", 10.71, -3.61, -3.57], ["Cu", 12.48, -1.82, -3.56], ["Cu", 5.35, -10.73, -1.78], ["Cu", 7.15, -8.96, -1.79], ["Cu", 8.95, -7.18, -1.79], ["Cu", 10.72, -5.38, -1.79], ["Cu", 12.51, -3.6, -1.78], ["Cu", 14.3, -1.82, -1.77], ["Cu", 7.15, -10.74, 0.0], ["Cu", 8.94, -8.96, 0.0], ["Cu", 10.73, -7.16, 0.0], ["Cu", 12.51, -5.37, -0.01], ["Cu", 14.31, -3.59, 0.0], ["Cu", 7.15, -12.51, 1.79], ["Cu", 8.94, -10.73, 1.79], ["Cu", 10.74, -8.95, 1.78], ["Cu", 12.52, -7.15, 1.77], ["Cu", 14.3, -5.35, 1.77], ["Cu", 16.11, -3.57, 1.77], ["Cu", 12.53, -8.94, 3.54], ["Cu", 14.32, -7.14, 3.54], ["Cu", 16.08, -5.34, 3.54], ["Cu", 3.59, -5.36, -5.37], ["Cu", 5.37, -3.57, -5.36], ["Cu", 7.17, -1.79, -5.37], ["Cu", 3.59, -7.19, -3.58], ["Cu", 5.37, -5.38, -3.59], ["Cu", 7.17, -3.59, -3.58], ["Cu", 8.96, -1.8, -3.59], ["Cu", 10.73, 0.0, -3.58], ["Cu", 12.47, 1.83, -3.58], ["Cu", 5.37, -7.17, -1.8], ["Cu", 7.17, -5.41, -1.79], ["Cu", 8.94, -3.6, -1.8], ["Cu", 10.71, -1.83, -1.8], ["Cu", 12.46, -0.02, -1.77], ["Cu", 5.37, -8.95, -0.01], ["Cu", 7.16, -7.18, 0.0], ["Cu", 8.95, -5.39, 0.0], ["Cu", 10.71, -3.58, 0.0], ["Cu", 12.5, -1.81, -0.01], ["Cu", 14.29, -0.03, -0.02], ["Cu", 5.36, -10.72, 1.77], ["Cu", 7.16, -8.95, 1.79], ["Cu", 8.96, -7.17, 1.79], ["Cu", 10.73, -5.36, 1.78], ["Cu", 12.51, -3.57, 1.77], ["Cu", 14.32, -1.8, 1.77], ["Cu", 7.15, -10.73, 3.57], ["Cu", 8.95, -8.95, 3.57], ["Cu", 10.74, -7.14, 3.56], ["Cu", 12.53, -5.34, 3.54], ["Cu", 14.31, -3.56, 3.54], ["Cu", 12.57, -7.14, 5.3], ["Cu", 14.3, -5.32, 5.33], ["Cu", 16.08, -3.56, 5.32], ["Cu", 17.87, -7.12, 3.54], ["Cu", 3.6, -3.57, -3.59], ["Cu", 5.39, -1.79, -3.58], ["Cu", 7.2, 0.0, -3.62], ["Cu", 3.61, -5.39, -1.78], ["Cu", 5.42, -3.63, -1.79], ["Cu", 7.19, -1.8, -1.82], ["Cu", 8.96, -0.02, -1.8], ["Cu", 10.7, 1.81, -1.79], ["Cu", 12.49, 3.6, -1.81], ["Cu", 3.58, -7.17, -0.01], ["Cu", 5.4, -5.41, 0.01], ["Cu", 7.21, -3.63, -0.01], ["Cu", 8.92, -1.81, 0.0], ["Cu", 10.7, -0.04, -0.01], ["Cu", 12.49, 1.75, -0.03], ["Cu", 5.36, -7.17, 1.78], ["Cu", 7.18, -5.39, 1.79], ["Cu", 8.94, -3.59, 1.79], ["Cu", 10.71, -1.79, 1.78], ["Cu", 12.53, -0.06, 1.78], ["Cu", 5.35, -8.95, 3.57], ["Cu", 7.14, -7.16, 3.55], ["Cu", 8.95, -5.36, 3.56], ["Cu", 10.74, -3.55, 3.55], ["Cu", 12.52, -1.79, 3.57], ["Cu", 14.3, 0.0, 3.58], ["Cu", 5.33, -10.75, 5.33], ["Cu", 7.14, -8.94, 5.35], ["Cu", 8.93, -7.14, 5.29], ["Cu", 10.75, -5.31, 5.3], ["Cu", 12.53, -3.54, 5.34], ["Cu", 14.31, -1.77, 5.35], ["Cu", 12.57, -5.3, 7.13], ["Cu", 14.34, -3.52, 7.13], ["Cu", 1.74, -3.6, -1.78], ["Cu", 5.44, 0.03, -1.84], ["Cu", 3.57, -3.7, 0.02], ["Cu", 5.54, -1.87, 0.0], ["Cu", 7.17, 0.0, 0.01], ["Cu", 8.96, 1.82, 0.01], ["Cu", 10.77, 3.64, 0.0], ["Cu", 3.56, -5.4, 1.8], ["Cu", 5.4, -3.64, 1.79], ["Cu", 7.17, -1.82, 1.82], ["Cu", 8.92, -0.02, 1.81], ["Cu", 3.57, -7.16, 3.56], ["Cu", 5.37, -5.38, 3.57], ["Cu", 7.16, -3.59, 3.58], ["Cu", 8.94, -1.8, 3.59], ["Cu", 10.73, -0.03, 3.61], ["Cu", 5.35, -7.15, 5.34], ["Cu", 7.15, -5.35, 5.33], ["Cu", 8.94, -3.57, 5.35], ["Cu", 10.73, -1.8, 5.38], ["Cu", 5.27, -8.9, 7.09], ["Cu", 7.16, -7.11, 7.09], ["Cu", 8.92, -5.32, 7.13], ["Cu", 1.6, -1.83, 0.01], ["Cu", 5.41, 1.85, 0.02], ["Cu", 1.73, -3.63, 1.79], ["Cu", 5.47, 0.05, 1.84], ["Cu", 3.57, -3.61, 3.58], ["Cu", 3.57, -5.38, 5.35], ["Cu", 3.56, -7.12, 7.14], ["Cu", 7.14, -16.07, -1.78], ["Mo", 14.29, 0.02, -3.55], ["Mo", 10.75, -7.1, 7.09], ["Mo", 3.55, -1.77, -1.65], ["Mo", 10.76, 1.78, 1.82], ["Mo", 3.59, -0.04, 0.0], ["Mo", 3.58, -1.75, 1.67]]}, "notes_on_the_results": {"doubts": ["In PBEsol, r²SCAN and LDA the cells differ so much that the value is over 15% unsure."]}, "run_times": ["relaxations with the learned potential PET-MAD, and not DFT, 4 runs (208 atoms): 42 to 56 s each on 4 vCPUs (AMD EPYC).", "PBEsol relaxation, in VASP, 4 runs (208 atoms): 903 to 7,288 s each on 32 vCPUs (AMD EPYC, Intel Xeon).", "r²SCAN single point with optical matrix elements, in VASP, 6 runs (208 atoms): 2,275 to 16,234 s each on 32 vCPUs (AMD EPYC, Intel Xeon).", "PBEsol single point with optical matrix elements, in VASP, 6 runs (208 atoms): 2,152 to 11,258 s each on 32 vCPUs (AMD EPYC, Intel Xeon).", "LDA single point with optical matrix elements, in VASP, 6 runs (208 atoms): 2,284 to 32,743 s each on 32 vCPUs (AMD EPYC, Intel Xeon)."]}